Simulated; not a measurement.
{"subject": "BAs with Si on 1.56% of the As sites (5.7×10²⁰ cm⁻³)", "series": ["Dopants on 1.56% of the As sites of BAs (5.7×10²⁰ cm⁻³)", "Si on As in BAs"], "host": {"name": "BAs", "space_group": "F-43m", "conventional_vectors_ang": {"a": [4.784, 0.0, 0.0], "b": [0.0, 4.784, 0.0], "c": [0.0, 0.0, 4.784]}, "about": "Its lattice was relaxed beforehand in our DFT code, with r²SCAN.", "conduction_edge_at": "0.80 of the way from Γ to X", "valence_edge_at": "Γ"}, "cell": {"about": "One neutral dopant in a periodic cell with the undoped lattice, so the dopants form an ordered array, all of them substitutional, with no pairs, clusters or compensating defects. It doesn't show whether so much can be dissolved, or how much of it would be active in a real sample. In particular, one neutral dopant can't form a negative DX centre by taking another's electron.", "formula": "B64As63Si", "nearest_dopants_apart_ang": 13.5, "vectors_ang": [[0.0, 9.569, 9.569], [9.569, 0.0, 9.569], [9.569, 9.569, 0.0]]}, "structure": {"method": "r²SCAN in VASP 6.6.1 (our patched build), on a k-mesh of 3×3×3, through Γ, with our own optimiser. PBEsol first relaxed 6 starts with no symmetry in a cell of 64 atoms: the dopant on its site, with its neighbours moved out or in, with a bond broken in either of two ways, and shaken. r²SCAN then relaxed the lowest few there, each with the symmetry that it nearly had, and the best once more with no symmetry and a bond stretched. The lowest, and up to three others that might be lower at this concentration, were then relaxed in this cell. A form with less symmetry is taken only if it's lower by about 0.03 eV. In r²SCAN, a dopant whose valence differs from the replaced atom's began with a moment, and unless one is given lost it, or was lower without it. A hybrid's own relaxation, which wasn't run, might trap a carrier that this leaves free.", "site": "As site, beside 4 B", "point_group": "-43m", "keeps_the_site's_symmetry": true, "dopant's_move_ang": 0.0, "bonds_ang": ["B 2.034", "B 2.034", "B 2.034", "B 2.034"], "the_replaced_atom's_bonds_ang": ["B 2.072", "B 2.072", "B 2.072", "B 2.072"], "atoms_near_the_dopant_ang": ["Si 0.000 0.000 0.000", "B 1.174 1.174 -1.175", "B -1.174 -1.174 -1.175", "B 1.175 -1.174 1.175", "B -1.174 1.175 1.175", "As 2.382 2.382 -0.008", "As -2.382 -2.382 -0.008", "As 2.382 -0.008 2.382", "As 0.008 -2.382 2.382", "As -2.382 -0.008 -2.382", "As 0.008 2.382 -2.382", "As -0.008 2.382 2.382", "As -2.382 0.008 2.382", "As -2.382 2.382 0.008", "As -0.008 -2.382 -2.382", "As 2.382 0.008 -2.382", "As 2.382 -2.382 0.008", "B 1.196 -1.196 -3.582", "B 3.582 -1.196 -1.196", "B 1.196 -3.582 -1.196", "B 3.582 1.196 1.196", "B -1.196 -3.582 1.196", "B -1.196 1.196 -3.582", "B 1.196 3.582 1.196", "B -3.583 -1.196 1.196", "B -1.196 -1.196 3.583", "B 1.196 1.196 3.583", "B -1.196 3.582 -1.196", "B -3.583 1.196 -1.196"]}, "lattice_strain": {"method": "r²SCAN in VASP 6.6.1 (our patched build): the doped cell's stress, less the undoped cell's and corrected for the plane waves' cutoff and the forces left on its atoms, over the host's stiffness. This is the strain that would free the cell, to first order, averaged over the dopant's orientations. It includes the free carriers' own effect. The bands below are at the undoped lattice, and the gap's further change is the undoped host's under this strain, in r²SCAN.", "known_error": "Against measured lattices, for 17 dopants in Si, Ge, diamond, GaAs, GaSb and two oxides, the median error in the strain over the dopants' density was 0.25 Å³, or 9%, with every sign right, which passed our check. In those oxides, Nb's in SrTiO₃ was 1% too large, and Sn's in In₂O₃ 37% too small. It has no layered host.", "mean_linear_strain_percent": -0.042, "linear_strain_over_the_dopants'_density_ang3": -0.73, "gap's_further_change_eV": -0.001}, "bands": {"method": "Each method is a self-consistent run in VASP 6.6.1 (our patched build) on the structure above, with a Gaussian smearing of 0.08 eV and no spin–orbit coupling. Our own script unfolds its orbitals by projecting them on the host's Bloch states. A doped cell's band edge is where most of the weight of the host's edge state has gone, so the dopant's own states may lie in the gap beyond it. Where the dopant splits degenerate states, an edge or valley is the mean of those that fold onto one k-point of the cell. Changes are from the same cell with no dopant, and an edge's own shift is against the mean potential at the cores of the host's atoms beyond the dopant's neighbours. A share on an atom is that of the weight within all the atoms' spheres. Carriers count as free where over half of their orbital (or 35%, if that gives a whole number of them) lies on the host's few states nearest the edge, or nearly all on its nearest dozen, and the edge itself holds some. Two filled orbitals that share one such state evenly count as one. The plane waves reach 330 eV, with the PAW files As_GW, B_GW and Si_GW. The undoped host's Fermi surface for that many carriers comes from fine k-meshes of its primitive cell, in the same method, at 0 K, and gives the rigid bands' values. The unfolded band's shift and slope at 4 pairs of k-points then give the values with the dopant, and those with the same carriers in a uniform background in its place. Those points lie away from the array's Bragg planes, on HSE06's surface for the nearest of 0.5, 1, 2 or 3 carriers in the cell. An ordered array also slows an orbital just by mixing in the host's states that it folds nearby, as a random alloy wouldn't. So the slope is divided by that which the same mixture of up to 14 of the nearest would have in the rigid bands. The Fermi level and the edges keep the array's repulsion between those states, except among nearly level ones, whose mean is taken. The optical mass is ne²/ε₀ωp², with ωp unscreened, so a measured plasma edge lies lower by about √ε∞. It has no enhancement by phonons. None of these functionals has the carriers' dynamical screening, which narrows a real doped crystal's gap, and only the hybrid has part of their exchange. The array folds host states near the valence edge onto each other, and the dopant's self-consistent potential mixes them. The scattering potential is the root-mean-square matrix element between those that first become nearly level, about 0.35 eV from the edge and 0.57 Å⁻¹ apart, times the cell's volume. Where a second band is nearly level at the same wavevector, the mean includes the element with it too, which may be zero by symmetry. In the Born approximation the rate of scattering between them goes as its square. It isn't a mobility, and says nothing of scattering between other states. It's left out where the dopant mixes them strongly with further levels.", "known_error": "The masses missed our check against measured plasma energies: for 10 pairs of host and dopant, HSE06's median error was 32%, and the meta-GGAs' 19 to 34%. In HSE06, Mo in In₂O₃ got no mass, and counts as a miss. P in Ge was within 1%, Sn in In₂O₃ about 10% too light, C in GaAs 45% too heavy, and Nb in SrTiO₃ 65% too light. Two labs' masses for Al in ZnO themselves differ by a factor of 1.8. The rise of the absorption edge, or of the Fermi level over the valence edge, missed our check: for 10 donors in oxides and GaN, HSE06's was always above the measured one, by a median of 0.24 eV, or 82%, and the meta-GGAs' by 0.23 to 0.29 eV. It had the right order in 39 of the 41 pairs of one lab's samples that differ by over 0.05 eV. The gap's narrowing by carriers missed our check: for Si in β-Ga₂O₃ and Zn in GaAs, HSE06 gave only about 12% of that inferred from measurements, and the meta-GGAs about 5%. In our tests on F in ZnO and Al in Si, a cutoff of 620 eV with finer grids moved the meta-GGAs' change of gap, Fermi level and mass by at most 1%. For Al in 54 atoms of Si, a finer k-mesh moved HSE06's by 3%, 1% and under 1%. The array's shape matters. For 147 dopants in two shapes of cell, scaled to one concentration, r²SCAN's change of gap differed by a median of 0.012 eV (28% of it), and for one in ten by over 0.04 eV, or more than its own size. Between two shapes of cell, for 120 donors and acceptors in r²SCAN, the dopant's effect on the Fermi level differed by a median of 0.006 eV (2% of its depth), and for one in ten by over 0.04 eV (9%). Its effect on the mass differed by under 4% of the mass for nine in ten.", "HSE06, a screened hybrid": {"k_mesh": "2×2×2, through Γ", "spin": "It was run without spin.", "outcome": "Each dopant gives 1 free hole to the host's valence band, or 5.7×10²⁰ cm⁻³.", "undoped_gap_eV": 1.821, "gap_change_eV": -0.06, "conduction_edge": {"shift_eV": 0.035, "weight_kept_percent": 100, "on_the_dopant_percent": 0.5}, "valence_edge": {"shift_eV": 0.095, "weight_kept_percent": 98, "on_the_dopant_percent": 1.7}, "free_holes": {"with_the_dopant": {"fermi_level_below_the_valence_edge_eV": 0.247, "fermi_level_below_the_conduction_edge_eV": 2.008, "optical_mass_in_electron_masses": 0.332, "unscreened_plasma_energy_eV": 1.54}, "undoped_in_a_uniform_background": {"gap_change_eV": -0.012, "fermi_level_below_the_valence_edge_eV": 0.253, "optical_mass_in_electron_masses": 0.325, "unscreened_plasma_energy_eV": 1.55}, "undoped_with_rigid_bands": {"fermi_level_below_the_valence_edge_eV": 0.248, "optical_mass_in_electron_masses": 0.328, "unscreened_plasma_energy_eV": 1.55, "states_at_the_fermi_level_per_eV_cm3": 3.6e+21}}, "band_at_the_fermi_surface": {"slope_over_the_undoped_band's": 0.99, "at_each_pair_of_k_points": [1.0, 0.99, 0.99, 0.99], "with_only_the_seven_nearest_put_down_to_the_array": 0.99, "with_the_array's_own_slowing": 0.97, "weight_kept_percent": 96, "on_the_dopant_percent": 1.9, "mostly_in_its_shell": "p", "on_the_replaced_atom_when_undoped_percent": 0.9}, "scattering_potential_for_holes_eV_ang3": 27.0}, "r²SCAN, a meta-GGA": {"k_mesh": "6×6×6, through Γ", "spin": "It was run without spin.", "outcome": "Each dopant gives 1 free hole to the host's valence band, or 5.7×10²⁰ cm⁻³.", "undoped_gap_eV": 1.364, "gap_change_eV": -0.038, "conduction_edge": {"shift_eV": 0.034, "weight_kept_percent": 100, "on_the_dopant_percent": 0.4}, "valence_edge": {"shift_eV": 0.072, "weight_kept_percent": 98, "on_the_dopant_percent": 1.7}, "free_holes": {"with_the_dopant": {"fermi_level_below_the_valence_edge_eV": 0.246, "fermi_level_below_the_conduction_edge_eV": 1.572, "optical_mass_in_electron_masses": 0.328, "unscreened_plasma_energy_eV": 1.55}, "undoped_in_a_uniform_background": {"gap_change_eV": 0.009, "fermi_level_below_the_valence_edge_eV": 0.252, "optical_mass_in_electron_masses": 0.321, "unscreened_plasma_energy_eV": 1.57}, "undoped_with_rigid_bands": {"fermi_level_below_the_valence_edge_eV": 0.252, "optical_mass_in_electron_masses": 0.321, "unscreened_plasma_energy_eV": 1.57, "states_at_the_fermi_level_per_eV_cm3": 3.5e+21}, "rigid_bands'_change_with_spin_orbit_coupling": {"fermi_level's_depth_eV": 0.062, "optical_mass_percent": 15}}, "band_at_the_fermi_surface": {"slope_over_the_undoped_band's": 0.98, "at_each_pair_of_k_points": [0.98, 0.98, 0.98, 0.98], "with_only_the_seven_nearest_put_down_to_the_array": 0.98, "with_the_array's_own_slowing": 0.96, "weight_kept_percent": 96, "on_the_dopant_percent": 2.0, "mostly_in_its_shell": "p", "on_the_replaced_atom_when_undoped_percent": 0.9}, "scattering_potential_for_holes_eV_ang3": 27.0}, "TASK, a meta-GGA made for band gaps": {"k_mesh": "6×6×6, through Γ", "spin": "It was run without spin.", "outcome": "Each dopant gives 1 free hole to the host's valence band, or 5.7×10²⁰ cm⁻³.", "undoped_gap_eV": 1.574, "gap_change_eV": -0.041, "conduction_edge": {"shift_eV": 0.033, "weight_kept_percent": 100, "on_the_dopant_percent": 0.4}, "valence_edge": {"shift_eV": 0.075, "weight_kept_percent": 98, "on_the_dopant_percent": 1.6}, "free_holes": {"with_the_dopant": {"fermi_level_below_the_valence_edge_eV": 0.278, "fermi_level_below_the_conduction_edge_eV": 1.811, "optical_mass_in_electron_masses": 0.292, "unscreened_plasma_energy_eV": 1.64}, "undoped_in_a_uniform_background": {"gap_change_eV": 0.01, "fermi_level_below_the_valence_edge_eV": 0.285, "optical_mass_in_electron_masses": 0.286, "unscreened_plasma_energy_eV": 1.66}, "undoped_with_rigid_bands": {"fermi_level_below_the_valence_edge_eV": 0.285, "optical_mass_in_electron_masses": 0.286, "unscreened_plasma_energy_eV": 1.66, "states_at_the_fermi_level_per_eV_cm3": 3.1e+21}}, "band_at_the_fermi_surface": {"slope_over_the_undoped_band's": 0.98, "at_each_pair_of_k_points": [0.98, 0.98, 0.98, 0.98], "with_only_the_seven_nearest_put_down_to_the_array": 0.98, "with_the_array's_own_slowing": 0.97, "weight_kept_percent": 97, "on_the_dopant_percent": 1.9, "mostly_in_its_shell": "p", "on_the_replaced_atom_when_undoped_percent": 0.9}, "scattering_potential_for_holes_eV_ang3": 27.0}, "LAK, a meta-GGA made for gaps and bonding": {"k_mesh": "6×6×6, through Γ", "spin": "It was run without spin.", "outcome": "Each dopant gives 1 free hole to the host's valence band, or 5.7×10²⁰ cm⁻³.", "undoped_gap_eV": 1.714, "gap_change_eV": -0.041, "conduction_edge": {"shift_eV": 0.035, "weight_kept_percent": 99, "on_the_dopant_percent": 0.4}, "valence_edge": {"shift_eV": 0.076, "weight_kept_percent": 97, "on_the_dopant_percent": 1.7}, "free_holes": {"with_the_dopant": {"fermi_level_below_the_valence_edge_eV": 0.242, "fermi_level_below_the_conduction_edge_eV": 1.916, "optical_mass_in_electron_masses": 0.339, "unscreened_plasma_energy_eV": 1.52}, "undoped_in_a_uniform_background": {"gap_change_eV": 0.009, "fermi_level_below_the_valence_edge_eV": 0.249, "optical_mass_in_electron_masses": 0.332, "unscreened_plasma_energy_eV": 1.54}, "undoped_with_rigid_bands": {"fermi_level_below_the_valence_edge_eV": 0.249, "optical_mass_in_electron_masses": 0.331, "unscreened_plasma_energy_eV": 1.54, "states_at_the_fermi_level_per_eV_cm3": 3.6e+21}}, "band_at_the_fermi_surface": {"slope_over_the_undoped_band's": 0.98, "at_each_pair_of_k_points": [0.98, 0.98, 0.98, 0.98], "with_only_the_seven_nearest_put_down_to_the_array": 0.98, "with_the_array's_own_slowing": 0.96, "weight_kept_percent": 96, "on_the_dopant_percent": 2.1, "mostly_in_its_shell": "p", "on_the_replaced_atom_when_undoped_percent": 0.8}, "scattering_potential_for_holes_eV_ang3": 27.0}, "agreement": "The methods agree on the number of free carriers. At the undoped lattice the gap narrows in HSE06, r²SCAN, TASK and LAK. Against the rigid bands', the optical mass changes by no more than 8% in HSE06, r²SCAN, TASK and LAK."}, "run_times": ["PBEsol relaxation of a doped cell in VASP, 6 runs (64 atoms): 195 to 304 s each on 8 vCPUs (AMD EPYC, Intel Xeon).", "r²SCAN relaxation of a doped cell in VASP, 2 runs (64 to 128 atoms): 311 to 352 s each on 16 vCPUs (AMD EPYC, Intel Xeon).", "r²SCAN relaxation of a doped cell in VASP (64 atoms): 565 s on 32 vCPUs (Intel Xeon).", "r²SCAN bands of the doped cell in VASP (128 atoms): 1,084 s on 32 vCPUs (AMD EPYC).", "r²SCAN stress of the doped cell in VASP (128 atoms): 1,218 s on 32 vCPUs (AMD EPYC).", "r²SCAN stress of the undoped cell in VASP (128 atoms): 1,725 s on 32 vCPUs (AMD EPYC).", "r²SCAN bands of the undoped cell in VASP (128 atoms): 1,465 s on 32 vCPUs (AMD EPYC).", "r²SCAN bands of the undoped cell with carriers in a uniform background in VASP (128 atoms): 1,785 s on 32 vCPUs (Intel Xeon).", "TASK bands of the doped cell in VASP (128 atoms): 1,305 s on 32 vCPUs (Intel Xeon).", "TASK bands of the undoped cell in VASP (128 atoms): 1,480 s on 32 vCPUs (Intel Xeon).", "TASK bands of the undoped cell with carriers in a uniform background in VASP (128 atoms): 1,208 s on 32 vCPUs (AMD EPYC).", "LAK bands of the doped cell in VASP (128 atoms): 1,131 s on 32 vCPUs (AMD EPYC).", "LAK bands of the undoped cell in VASP (128 atoms): 1,984 s on 32 vCPUs (AMD EPYC).", "LAK bands of the undoped cell with carriers in a uniform background in VASP (128 atoms): 1,472 s on 32 vCPUs (AMD EPYC).", "HSE06 bands of the doped cell in VASP (128 atoms): 7,373 s on 32 vCPUs (Intel Xeon).", "HSE06 bands of the undoped cell in VASP (128 atoms): 10,443 s on 32 vCPUs (Intel Xeon).", "HSE06 bands of the undoped cell with carriers in a uniform background in VASP (128 atoms): 9,303 s on 32 vCPUs (AMD EPYC)."]}